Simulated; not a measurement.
{"formula": "BaAuZnGe2", "space_group": "I-4m2", "property": "Bader charges", "method": {"name": "r²SCAN, with Bader's analysis of the density", "program": "our DFT code", "known_error": "In our tests on over 100 crystals, our DFT code's and VASP's mean charges of an element differed by 0.01 e in the median, and by about 0.3 e at most, in perchlorates, where our DFT code's match a calculation with all the electrons."}, "notes": ["A Bader charge is not an oxidation state: in a salt it's usually smaller, and in an alloy it also counts how the atoms share the space.", "Our own script averages the atoms' charges, and gives any maximum of the density on a bond between two like atoms of a non-metal or metalloid to those atoms.", "Electrons between the atoms, as in an electride, count as an atom's unless the density has a maximum there.", "The values leave out spin–orbit coupling."], "values": {"mean_charges_e": {"Ba": 1.26, "Au": -0.75, "Zn": 0.23, "Ge": -0.37}, "mean_basin_volumes_Å3": {"Ba": 25.2, "Au": 24.9, "Zn": 16.5, "Ge": 22.0}}, "structure": {"cell": {"a": 4.535, "c": 10.772}, "sites": [["Ba", "2a", 0, 0, 0], ["Au", "2c", 0, 0.5, 0.25], ["Zn", "2d", 0, 0.5, 0.75], ["Ge", "4e", 0, 0, 0.3783]], "relaxed_in": "r²SCAN", "starting_structure": "a calculated one from the Alexandria database"}, "ground_state": {"method": "r²SCAN", "program": "our DFT code", "energy_above_hull_meV_per_atom": 25, "magnetic_order": "none"}, "run_times": {"this_property": ["Our DFT code, r²SCAN single point with Bader charges (5 atoms, 864 k-points): 25 s on 4 vCPUs (AMD EPYC)."]}}